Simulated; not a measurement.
{"formula": "SrMoCoP2", "space_group": "I-4m2", "property": "magnetic ground state among collinear orders", "method": {"name": "r²SCAN", "program": "dft", "known_error": "On metals of V to Ni other than oxides and halides in our tests, it told rightly whether a magnet has a net moment or is an antiferromagnet in 82 of 96, made strong magnets' net moments 14% too large on average, and gave moments to 13 of 22 that have no magnetic order. Its competing phases and elements may have used any of our builds. Put on one zero, their energies agreed within 0.13 meV per atom in nine of ten, but about one magnetic run in fifty ended in another state."}, "notes": ["The moments are spins alone, and a site's is that within a sphere whose radius is about 0.4 of its atom's shortest bond.", "r²SCAN puts the magnetic metals Cr, Fe and Co too low in energy beside many of their compounds, so one that has been made can seem unstable, most of all where that element is among its competing phases.", "Plain r²SCAN's moments in the antiferromagnetic metals that we tested were about right where the measured ones are large, but 1 to 2 μB too high where those are about 2 μB or less. Plain r²SCAN also gives moments, small or large, to many metals that have no magnetic order."], "caution": "Some of these results are doubtful; see the notes after them.", "structure": {"cell": {"a": 3.89, "c": 12.224}, "sites": [["Sr", "2a", 0, 0, 0], ["Mo", "2c", 0, 0.5, 0.25], ["Co", "2d", 0, 0.5, 0.75], ["P", "4e", 0, 0, 0.3559]], "relaxed_in": "r²SCAN", "starting_structure": "a calculated one from the Alexandria database"}, "values": {"magnetic_order": "antiferromagnetic", "kind_of_order_is_decided_in_this_method": true, "net_moment_μB_per_formula_unit": 0.0, "site_moments_μB": {"Co": [1.15, -1.15]}, "list_of_orders": [{"order": "the ground state's order (spins opposed in all of the Co–Co pairs at 3.88 Å and half at 6.73 Å)", "energy_meV_per_magnetic_atom": -20}, {"order": "spins opposed in none of the Co–Co pairs at 3.88 Å and all at 6.73 Å", "energy_meV_per_magnetic_atom": -0.3}, {"order": "parallel spins", "energy_meV_per_magnetic_atom": 0}, {"order": "spins opposed in half of the Co–Co pairs at 3.88 Å and half at 6.73 Å", "energy_meV_per_magnetic_atom": 83}]}, "ground_state": {"method": "r²SCAN", "program": "dft", "energy_above_hull_meV_per_atom": 78}, "notes_on_the_results": {"notes": ["By their coarse meshes of k-points, the list's energies can be several meV off.", "Spins are opposed in all of the Co–Co pairs at 3.89 Å and in none at 5.50 Å. The spins form alternating (110) layers, 2.8 Å apart.", "This is the lowest state found from five collinear starts. The list's distances and energies, per Co, are from rougher runs with fewer k-points, on the structure relaxed from parallel spins. With the two compared states relaxed and with the full k-points, this state lies 22 meV per Co below parallel spins. The list leaves out the state without moments, which lies at +101."]}}